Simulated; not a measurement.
{"series": "Loss of H from GeHₙMe₄₋ₙ as a radical, in the gas", "what_changes": "the number of H ligands, n", "about": "These values are gathered from the members' own records, and the series may have further members that aren't given here. A pair of members is compared in the methods that have both. The methods disagree on it if two put it in opposite orders, each by more than any stated margin, and it's otherwise too close to tell if one is within that margin. Signs are counted likewise. A percentage is null where the mean size is within the margin. Agreement between methods doesn't show that they're right.", "quantities": [{"quantity": "the reaction's enthalpy at 298 K, in kJ/mol", "methods_and_checks": ["Single points, in Gaussian bases, on PBE0-D3(BJ) structures, with shared vibrational and spin–orbit terms. CCSD(T) is in a triple-zeta basis, with MP2's correction to quadruple zeta. A member may never have been made. The check that follows covers only the members that are marked as within it. On 36 measured main-group bond enthalpies (nearly all to H, halogens or alkyls, and none of them to Ga or In), ωB97M-V is off by a mean of 10 kJ/mol (3.1%), and passes the marks that were set beforehand."], "members": [{"member": "GeHMe3", "note": "It's within the check.", "ωB97M-V": 356.3, "PBE0-D3(BJ)": 344.9, "r²SCAN-D4": 346.6, "ωB97M(2)": 361.1, "CCSD(T)": 362.3}, {"member": "GeH2Me2", "note": "It's within the check.", "ωB97M-V": 354.2, "PBE0-D3(BJ)": 343.6, "r²SCAN-D4": 345.4, "ωB97M(2)": 359.4, "CCSD(T)": 360.4}, {"member": "GeH3Me", "note": "It's within the check.", "ωB97M-V": 352.2, "PBE0-D3(BJ)": 342.2, "r²SCAN-D4": 344.1, "ωB97M(2)": 357.5, "CCSD(T)": 358.3}, {"member": "GeH4", "note": "It's within the check.", "ωB97M-V": 350.8, "PBE0-D3(BJ)": 341.4, "r²SCAN-D4": 343.3, "ωB97M(2)": 356.0, "CCSD(T)": 356.4}], "agreement": {"margin": 4.0, "all methods": {"on_each_member's_sign": {"agree": 4, "disagree": 0}, "on_each_pair's_order": {"agree": 0, "disagree": 0, "too_close_to_tell": 6}}, "PBE0-D3(BJ) against ωB97M-V": {"on_each_member's_sign": {"agree": 4, "disagree": 0}, "on_each_pair's_order": {"agree": 0, "disagree": 0, "too_close_to_tell": 6}, "mean_difference": -10.4, "mean_absolute_difference_as_percent_of_the_mean_size": 2.9, "mean_absolute_difference_in_changes_between_members_as_percent_of_their_mean_size": null}, "r²SCAN-D4 against ωB97M-V": {"on_each_member's_sign": {"agree": 4, "disagree": 0}, "on_each_pair's_order": {"agree": 0, "disagree": 0, "too_close_to_tell": 6}, "mean_difference": -8.52, "mean_absolute_difference_as_percent_of_the_mean_size": 2.4, "mean_absolute_difference_in_changes_between_members_as_percent_of_their_mean_size": null}, "ωB97M(2) against ωB97M-V": {"on_each_member's_sign": {"agree": 4, "disagree": 0}, "on_each_pair's_order": {"agree": 1, "disagree": 0, "too_close_to_tell": 5}, "mean_difference": 5.12, "mean_absolute_difference_as_percent_of_the_mean_size": 1.5, "mean_absolute_difference_in_changes_between_members_as_percent_of_their_mean_size": null}, "CCSD(T) against ωB97M-V": {"on_each_member's_sign": {"agree": 4, "disagree": 0}, "on_each_pair's_order": {"agree": 1, "disagree": 0, "too_close_to_tell": 5}, "mean_difference": 5.97, "mean_absolute_difference_as_percent_of_the_mean_size": 1.7, "mean_absolute_difference_in_changes_between_members_as_percent_of_their_mean_size": null}}}, {"quantity": "the length of the bond that breaks, in Å", "methods_and_checks": ["Relaxed in PBE0-D3(BJ), in the DFT code. On 33 measured gas-phase bond lengths, PBE0-D3(BJ) is off by a mean of 0.009 Å (0.5%), and passes the marks that were set beforehand."], "members": [{"member": "GeHMe3", "PBE0-D3(BJ)": 1.539}, {"member": "GeH2Me2", "PBE0-D3(BJ)": 1.535}, {"member": "GeH3Me", "PBE0-D3(BJ)": 1.53}, {"member": "GeH4", "PBE0-D3(BJ)": 1.525}]}]}